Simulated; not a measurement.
{"formula": "Cs3VCl7", "space_group": "P4/mbm", "property": "effective masses", "method": {"name": "r²SCAN+U+rVV10 without spin–orbit coupling or phonons, as the bare bands' conductivity masses, averaged over each edge's carriers at 300 K", "program": "The DFT code and BoltzTraP2 26.3.1"}, "notes": ["A carrier's mass is the harmonic mean over directions.", "The distance to the next band is the least at one k-point, among the states within 0.1 eV of the edge.", "The masses are averaged over magnetic domains.", "A density-of-states mass is that of one band with both spins which would hold as many carriers.", "The moments are held in their order, which a real crystal may have lost at 300 K. Another order, even of nearly the same energy, can halve or double a heavy mass.", "These masses can depend strongly on the U, and with the same U two codes differed by a quarter in one of our tests. Real carriers in such a crystal may hop as small polarons, which are left out.", "The remaining notes are on the crystal's structure and ground state.", "In our tests on five chlorides and bromides, the gap in r²SCAN with a U was up to 1.5 eV too narrow.", "r²SCAN+U+rVV10 can choose the wrong magnetic order, or give one to a crystal that really has none.", "A U can give moments to a compound with one d electron that really has none, as it does the metal SrVO₃, and VO₂, whose ions really pair."], "caution": "Some of these results are doubtful; see the notes after them.", "values": {"electron_mass_mₑ": 5.0, "electron_masses_by_direction_mₑ": {"in the ab plane": 7.3, "along c": 3.1}, "electron_density_of_states_mass_mₑ": 2.5, "effective_density_of_conduction_states_at_300_K_per_cm3": 9.8e+19, "conduction_bottom_at": "M", "distance_to_the_next_conduction_band_of_its_spin_eV": 0.04, "distance_to_the_conduction_bottom_of_the_other_spin_eV": 0.85, "hole_mass_mₑ": 4.7, "hole_masses_by_direction_mₑ": {"in the ab plane": 7.1, "along c": 2.8}, "hole_density_of_states_mass_mₑ": 12, "effective_density_of_valence_states_at_300_K_per_cm3": 1e+21, "valence_top_at": "M", "distance_to_the_next_valence_band_of_its_spin_eV": 0.0, "distance_to_the_valence_top_of_the_other_spin_eV": 0.02}, "structure": {"cell": {"a": 9.83, "c": 7.112}, "sites": [["Cs", "2a", 0, 0, 0], ["Cs", "4h", 0.1789, 0.6789, 0.5], ["V", "2d", 0, 0.5, 0], ["Cl", "2b", 0, 0, 0.5], ["Cl", "4g", 0.1671, 0.6671, 0], ["Cl", "8k", 0.3829, 0.8829, 0.2299]], "relaxed_in": "r²SCAN+U+rVV10 (U = 1 eV on V)", "starting_structure": "a calculated one from the Alexandria database"}, "ground_state": {"method": "r²SCAN+U+rVV10", "program": "dft", "energy_above_hull_meV_per_atom": 31, "magnetic_order": "ferromagnetic", "kind_of_order_is_decided_in_this_method": false}, "notes_on_the_results": {"notes": ["Two bands of one spin meet at the valence top, to within 5 meV.", "HSE06 puts the conduction bottom at Γ, so the electrons' masses may differ from these.", "HSE06 puts the valence top at Γ, so the holes' masses may differ from these.", "The gap of these bands, 0.97 eV, is well under HSE06's, 1.95, but HSE06 can overstate the gaps of such compounds, so either may be the nearer.", "The remaining notes are on the crystal's structure and ground state.", "The magnetic order is undecided, since the lowest states are too close to rank with confidence."], "on_the_method": {"known_error": "We have no test on magnets or on bands as narrow as its electrons' and holes', whose masses depend strongly on the functional and the U, and whose real carriers often hop as small polarons."}}, "run_times": {"this_property": ["r²SCAN+U+rVV10 single point with band energies, 6 runs (22 atoms, 54 k-points, spin-polarised): from 14 s (bands at 20 k-points) to 3.1 min (bands at 320 k-points) on 16 vCPUs, summing to 9.2 min.", "BoltzTraP2, band interpolation and Boltzmann transport (22 atoms, 21 bands, 450 irreducible k-points): 9 s on 4 vCPUs (Intel Xeon).", "Together these used 2.5 vCPU-hours."]}}